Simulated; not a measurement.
{"material": "Pt₃Sn(111) on BN(110) (zinc blende structure)", "family": "metal films on covalent crystals", "design": {"metal": "Pt3Sn(111)", "substrate": "cBN(110)"}, "interface": "Pt₃Sn(111) on BN(110) (zinc blende structure)", "metal_structure": "L1₂", "model": "A clean film on a clean face, at 0 K. It is strained to a common cell with at least six of its atoms to a layer, and never to a smaller one or a multiple of that, even where the two lattices match, so it usually meets the face at many different sites. The work of adhesion is the work to part them, or twice the metal's surface energy if that is less. The contact angle follows from it by the Young–Dupré equation.", "method": "r²SCAN+rVV10 with PAW at 450 eV, in the DFT code. The learned potential PET-MAD searched for the face's reconstruction and the film's placing, and DFT relaxed the lowest that it found, with the ceramic's lower half held and the film's outer layers rigid. There is no dipole correction. Each material's crystal and surface energy, and an insulator's band edges, were calculated once beforehand, and aren't among this design's timed runs.", "check_against_measurements": {"summary": "This method failed its check. The work of adhesion was compared with published wetting, mostly read at second hand. Nearly all is of liquid drops, whose works were divided by 0.78, the median ratio of the liquids' measured tensions to the calculated surface energies. On 27 pairs, changes were 0.65 J/m² off, where 0.45 was allowed and predicting none gives 0.61, and the values were 0.7 J/m² too high on average, perhaps because the measured faces were oxidised. Changes of metal on one crystal were 0.44 off, against 0.70, and changes of crystal 0.92, against 0.36. The angle was not scored, and the height and the barrier are unchecked. Only six of the listed crystals were compared, and no film of Sb, Bi or a compound.", "properties": {}}, "warnings": ["The film is perfectly ordered, and none of its elements is let gather at a face. Its contact angle is only formal."], "work_of_adhesion_J_per_m2": 0.98, "work_to_part_J_per_m2": 0.98, "work_to_part_before_sides_relax_J_per_m2": 2.38, "work_to_part_by_PET_MAD_J_per_m2": 0.33, "given_back_as_sides_relax_J_per_m2": {"film": 0.56, "ceramic": 0.85}, "contact_angle_degrees": 115, "metal_surface_energy_J_per_m2": 1.71, "ceramic_surface_energy_mean_of_both_faces_J_per_m2": 3.31, "first_layer_above_highest_ceramic_atom_angstrom": 2.03, "first_layer_to_nearest_ceramic_atom": {"Pt–B": {"least_angstrom": 2.26, "mean_angstrom": 2.48, "film_atoms": 12, "film_atoms_near_the_least": 9, "near_means_within_angstrom": 0.35}, "Pt–N": {"least_angstrom": 2.14, "mean_angstrom": 2.3, "film_atoms": 12, "film_atoms_near_the_least": 10, "near_means_within_angstrom": 0.35}, "Sn–B": {"least_angstrom": 2.73, "mean_angstrom": 2.87, "film_atoms": 4, "film_atoms_near_the_least": 4, "near_means_within_angstrom": 0.35}, "Sn–N": {"least_angstrom": 2.27, "mean_angstrom": 2.58, "film_atoms": 4, "film_atoms_near_the_least": 2, "near_means_within_angstrom": 0.35}}, "in_the_top_angstrom_of_a_cell_of_the_bare_face": "1 N and 1 B", "area_angstrom2": 110.4, "film_principal_strains": [0.0387, -0.0459], "angle_as_laid_between_film_shortest_in_plane_bond_and_face_shortest_repeat_degrees": 27.9, "k_mesh": [3, 3, 1], "electron_barrier_with_HSE06_edges_eV": 2.8, "ceramic_HSE06_gap_on_its_mesh_eV": 5.8, "barrier_range_over_the_middle_atoms_eV": 0.36, "barrier_definition": "The bulk's HSE06 conduction edge, lined up on the electrostatic potential at the slab's middle atoms, less the slab's r²SCAN+rVV10 Fermi level. The range is the span of those atoms' line-ups. That span is between single sites of a thin, relaxed slab, and isn't the mean's error. In 173 test designs the innermost atoms alone moved the mean by at most about 0.25 eV.", "bulk_HSE06_and_r2SCAN_edges_seconds_on_16_CPUs": 7, "crystals": ["Pt₃Sn is indexed in Pm-3m, with a = 4.010 Å, as DFT relaxed it. It started from the Crystallography Open Database's entry 1523555, which PET-MAD relaxed first."], "structure_relaxed_by_PET_MAD": {"cell_angstrom": [[10.201, 0.0, 0.0], [0.0, 10.82, 0.0], [0.0, 0.0, 27.83]], "elements": ["B", "B", "B", "B", "B", "B", "B", "B", "B", "B", "B", "B", "N", "N", "N", "N", "N", "N", "N", "N", "N", "N", "N", "N", "B", "B", "B", "B", "B", "B", "B", "B", "B", "B", "B", "B", "N", "N", "N", "N", "N", "N", "N", "N", "N", "N", "N", "N", "B", "B", "B", "B", "B", "B", "B", "B", "B", "B", "B", "B", "N", "N", "N", "N", "N", "N", "N", "N", "N", "N", "N", "N", "B", "B", "B", "B", "B", "B", "B", "B", "B", "B", "B", "B", "N", "N", "N", "N", "N", "N", "N", "N", "N", "N", "N", "N", "B", "B", "B", "B", "B", "B", "B", "B", "B", "B", "B", "B", "N", "N", "N", "N", "N", "N", "N", "N", "N", "N", "N", "N", "B", "B", "B", "B", "B", "B", "B", "B", "B", "B", "B", "B", "N", "N", "N", "N", "N", "N", "N", "N", "N", "N", "N", "N", "B", "B", "B", "B", "B", "B", "B", "B", "B", "B", "B", "B", "N", "N", "N", "N", "N", "N", "N", "N", "N", "N", "N", "N", "Pt", "Pt", "Pt", "Pt", "Pt", "Pt", "Pt", "Pt", "Pt", "Pt", "Pt", "Pt", "Sn", "Sn", "Sn", "Sn", "Pt", "Pt", "Pt", "Pt", "Pt", "Pt", "Pt", "Pt", "Pt", "Pt", "Pt", "Pt", "Sn", "Sn", "Sn", "Sn", "Pt", "Pt", "Pt", "Pt", "Pt", "Pt", "Pt", "Pt", "Pt", "Pt", "Pt", "Pt", "Sn", "Sn", "Sn", "Sn", "Pt", "Pt", "Pt", "Pt", "Pt", "Pt", "Pt", "Pt", "Pt", "Pt", "Pt", "Pt", "Sn", "Sn", "Sn", "Sn"], "positions_angstrom": [[1.276, 1.615, 5.712], [1.276, 5.222, 5.712], [1.276, 8.829, 5.712], [3.826, 1.615, 5.712], [3.826, 5.222, 5.712], [3.826, 8.829, 5.712], [6.376, 1.615, 5.712], [6.376, 5.222, 5.712], [6.376, 8.829, 5.712], [8.926, 1.615, 5.712], [8.926, 5.222, 5.712], [8.926, 8.829, 5.712], [0.0, 0.953, 5.5], [0.0, 4.559, 5.5], [0.0, 8.166, 5.5], [2.551, 0.953, 5.5], [2.551, 4.559, 5.5], [2.551, 8.166, 5.5], [5.101, 0.953, 5.5], [5.101, 4.559, 5.5], [5.101, 8.166, 5.5], [7.651, 0.953, 5.5], [7.651, 4.559, 5.5], [7.651, 8.166, 5.5], [0.0, 10.807, 6.72], [0.0, 3.594, 6.72], [0.0, 7.201, 6.72], [2.55, 10.807, 6.72], [2.55, 3.594, 6.72], [2.55, 7.201, 6.72], [5.101, 10.807, 6.72], [5.101, 3.594, 6.72], [5.101, 7.201, 6.72], [7.651, 10.807, 6.72], [7.651, 3.594, 6.72], [7.651, 7.201, 6.72], [1.275, 2.718, 6.745], [1.275, 6.325, 6.745], [1.275, 9.931, 6.745], [3.826, 2.718, 6.745], [3.826, 6.325, 6.745], [3.826, 9.931, 6.745], [6.376, 2.718, 6.745], [6.376, 6.325, 6.745], [6.376, 9.931, 6.745], [8.926, 2.718, 6.745], [8.926, 6.325, 6.745], [8.926, 9.931, 6.745], [1.275, 1.793, 8.065], [1.275, 5.4, 8.065], [1.275, 9.006, 8.065], [3.826, 1.793, 8.065], [3.826, 5.4, 8.065], [3.826, 9.006, 8.065], [6.376, 1.793, 8.065], [6.376, 5.4, 8.065], [6.376, 9.006, 8.065], [8.926, 1.793, 8.065], [8.926, 5.4, 8.065], [8.926, 9.006, 8.065], [0.0, 0.895, 8.053], [0.0, 4.502, 8.053], [0.0, 8.108, 8.053], [2.55, 0.895, 8.053], [2.55, 4.502, 8.053], [2.55, 8.108, 8.053], [5.101, 0.895, 8.053], [5.101, 4.502, 8.053], [5.101, 8.108, 8.053], [7.651, 0.895, 8.053], [7.651, 4.502, 8.053], [7.651, 8.108, 8.053], [0.0, 0.0, 9.327], [0.0, 3.607, 9.327], [0.0, 7.213, 9.327], [2.55, 0.0, 9.327], [2.55, 3.607, 9.327], [2.55, 7.213, 9.327], [5.101, 0.0, 9.327], [5.101, 3.607, 9.327], [5.101, 7.213, 9.327], [7.651, 0.0, 9.327], [7.651, 3.607, 9.327], [7.651, 7.213, 9.327], [1.275, 2.705, 9.327], [1.275, 6.312, 9.327], [1.275, 9.918, 9.327], [3.825, 2.705, 9.327], [3.825, 6.312, 9.327], [3.825, 9.918, 9.327], [6.376, 2.705, 9.327], [6.376, 6.312, 9.327], [6.376, 9.918, 9.327], [8.926, 2.705, 9.327], [8.926, 6.312, 9.327], [8.926, 9.918, 9.327], [1.276, 1.799, 10.594], [1.28, 5.414, 10.596], [1.272, 9.015, 10.597], [3.827, 1.795, 10.578], [3.819, 5.41, 10.582], [3.824, 9.009, 10.582], [6.378, 1.798, 10.582], [6.375, 5.409, 10.574], [6.377, 9.014, 10.606], [8.926, 1.796, 10.574], [8.927, 5.408, 10.579], [8.925, 9.011, 10.598], [-0.003, 0.901, 10.613], [0.005, 4.511, 10.614], [-0.002, 8.114, 10.608], [2.55, 0.9, 10.609], [2.55, 4.509, 10.598], [2.547, 8.118, 10.608], [5.103, 0.9, 10.602], [5.099, 4.512, 10.609], [5.1, 8.115, 10.613], [7.65, 0.898, 10.608], [7.65, 4.515, 10.592], [7.65, 8.114, 10.62], [-0.003, 10.794, 11.893], [0.016, 3.603, 11.9], [0.007, 7.206, 11.892], [2.549, 10.813, 11.892], [2.551, 3.598, 11.876], [2.539, 7.226, 11.904], [5.113, 10.796, 11.879], [5.102, 3.599, 11.886], [5.092, 7.212, 11.892], [7.649, 10.806, 11.899], [7.65, 3.617, 11.865], [7.646, 7.211, 11.915], [1.289, 2.722, 11.913], [1.278, 6.336, 11.908], [1.264, 9.94, 11.912], [3.826, 2.728, 11.892], [3.821, 6.342, 11.902], [3.832, 9.934, 11.893], [6.384, 2.741, 11.89], [6.371, 6.336, 11.903], [6.368, 9.93, 11.922], [8.927, 2.745, 11.885], [8.924, 6.329, 11.906], [8.927, 9.931, 11.921], [1.28, 1.687, 13.051], [1.305, 5.319, 13.059], [1.233, 8.952, 13.096], [3.849, 1.669, 12.952], [3.823, 5.28, 12.96], [3.806, 8.913, 12.993], [6.382, 1.716, 12.996], [6.379, 5.263, 12.933], [6.337, 8.94, 13.141], [8.934, 1.693, 12.926], [8.928, 5.255, 12.941], [8.908, 8.884, 13.055], [-0.01, 0.982, 13.091], [0.004, 4.568, 13.141], [-0.01, 8.117, 13.122], [2.583, 0.927, 13.149], [2.569, 4.555, 13.069], [2.534, 8.198, 13.124], [5.123, 0.979, 13.053], [5.105, 4.573, 13.132], [5.066, 8.126, 13.162], [7.668, 0.976, 13.12], [7.647, 4.554, 13.111], [7.624, 8.173, 13.131], [15.149, 4.393, 15.347], [10.419, 12.509, 15.153], [15.855, 9.74, 15.314], [10.223, 7.115, 15.221], [15.357, 7.079, 15.169], [9.98, 4.344, 15.322], [15.348, 12.432, 15.184], [10.763, 9.778, 15.288], [12.487, 5.505, 15.211], [7.497, 3.212, 15.384], [13.28, 10.678, 15.122], [8.199, 8.81, 15.237], [7.699, 5.976, 15.542], [12.885, 2.846, 15.508], [7.813, 11.372, 15.412], [12.87, 8.105, 15.456], [8.715, 4.449, 17.726], [13.831, 12.486, 17.709], [8.786, 9.859, 17.663], [13.846, 7.096, 17.723], [8.682, 7.173, 17.709], [13.718, 4.398, 17.692], [8.689, 12.557, 17.65], [13.823, 9.797, 17.622], [6.068, 5.768, 17.656], [11.175, 2.975, 17.618], [6.167, 11.201, 17.723], [11.277, 8.403, 17.74], [11.203, 5.729, 17.604], [6.077, 3.057, 17.634], [11.317, 11.131, 17.636], [6.174, 8.476, 17.658], [7.058, 7.133, 20.015], [12.158, 4.428, 20.015], [7.058, 12.543, 20.015], [12.158, 9.838, 20.015], [7.058, 4.428, 20.015], [12.158, 12.543, 20.015], [7.058, 9.838, 20.015], [12.158, 7.133, 20.015], [9.608, 5.78, 20.015], [14.709, 3.075, 20.015], [9.608, 11.19, 20.015], [14.709, 8.485, 20.015], [14.709, 5.78, 20.015], [9.608, 3.075, 20.015], [14.709, 11.19, 20.015], [9.608, 8.485, 20.015], [15.559, 4.428, 22.33], [10.458, 12.543, 22.33], [15.559, 9.838, 22.33], [10.458, 7.133, 22.33], [15.559, 7.133, 22.33], [10.458, 4.428, 22.33], [15.559, 12.543, 22.33], [10.458, 9.838, 22.33], [13.008, 5.78, 22.33], [7.908, 3.075, 22.33], [13.008, 11.19, 22.33], [7.908, 8.485, 22.33], [7.908, 5.78, 22.33], [13.008, 3.075, 22.33], [7.908, 11.19, 22.33], [13.008, 8.485, 22.33]]}, "structure_relaxed_by_DFT": {"cell_angstrom": [[10.201, 0.0, 0.0], [0.0, 10.82, 0.0], [0.0, 0.0, 27.83]], "elements": ["B", "B", "B", "B", "B", "B", "B", "B", "B", "B", "B", "B", "N", "N", "N", "N", "N", "N", "N", "N", "N", "N", "N", "N", "B", "B", "B", "B", "B", "B", "B", "B", "B", "B", "B", "B", "N", "N", "N", "N", "N", "N", "N", "N", "N", "N", "N", "N", "B", "B", "B", "B", "B", "B", "B", "B", "B", "B", "B", "B", "N", "N", "N", "N", "N", "N", "N", "N", "N", "N", "N", "N", "B", "B", "B", "B", "B", "B", "B", "B", "B", "B", "B", "B", "N", "N", "N", "N", "N", "N", "N", "N", "N", "N", "N", "N", "B", "B", "B", "B", "B", "B", "B", "B", "B", "B", "B", "B", "N", "N", "N", "N", "N", "N", "N", "N", "N", "N", "N", "N", "B", "B", "B", "B", "B", "B", "B", "B", "B", "B", "B", "B", "N", "N", "N", "N", "N", "N", "N", "N", "N", "N", "N", "N", "B", "B", "B", "B", "B", "B", "B", "B", "B", "B", "B", "B", "N", "N", "N", "N", "N", "N", "N", "N", "N", "N", "N", "N", "Pt", "Pt", "Pt", "Pt", "Pt", "Pt", "Pt", "Pt", "Pt", "Pt", "Pt", "Pt", "Sn", "Sn", "Sn", "Sn", "Pt", "Pt", "Pt", "Pt", "Pt", "Pt", "Pt", "Pt", "Pt", "Pt", "Pt", "Pt", "Sn", "Sn", "Sn", "Sn", "Pt", "Pt", "Pt", "Pt", "Pt", "Pt", "Pt", "Pt", "Pt", "Pt", "Pt", "Pt", "Sn", "Sn", "Sn", "Sn", "Pt", "Pt", "Pt", "Pt", "Pt", "Pt", "Pt", "Pt", "Pt", "Pt", "Pt", "Pt", "Sn", "Sn", "Sn", "Sn"], "positions_angstrom": [[1.276, 1.615, 5.712], [1.276, 5.222, 5.712], [1.276, 8.829, 5.712], [3.826, 1.615, 5.712], [3.826, 5.222, 5.712], [3.826, 8.829, 5.712], [6.376, 1.615, 5.712], [6.376, 5.222, 5.712], [6.376, 8.829, 5.712], [8.926, 1.615, 5.712], [8.926, 5.222, 5.712], [8.926, 8.829, 5.712], [0.0, 0.953, 5.5], [0.0, 4.559, 5.5], [0.0, 8.166, 5.5], [2.551, 0.953, 5.5], [2.551, 4.559, 5.5], [2.551, 8.166, 5.5], [5.101, 0.953, 5.5], [5.101, 4.559, 5.5], [5.101, 8.166, 5.5], [7.651, 0.953, 5.5], [7.651, 4.559, 5.5], [7.651, 8.166, 5.5], [0.0, 10.807, 6.72], [0.0, 3.594, 6.72], [0.0, 7.201, 6.72], [2.55, 10.807, 6.72], [2.55, 3.594, 6.72], [2.55, 7.201, 6.72], [5.101, 10.807, 6.72], [5.101, 3.594, 6.72], [5.101, 7.201, 6.72], [7.651, 10.807, 6.72], [7.651, 3.594, 6.72], [7.651, 7.201, 6.72], [1.275, 2.718, 6.745], [1.275, 6.325, 6.745], [1.275, 9.931, 6.745], [3.826, 2.718, 6.745], [3.826, 6.325, 6.745], [3.826, 9.931, 6.745], [6.376, 2.718, 6.745], [6.376, 6.325, 6.745], [6.376, 9.931, 6.745], [8.926, 2.718, 6.745], [8.926, 6.325, 6.745], [8.926, 9.931, 6.745], [1.275, 1.793, 8.065], [1.275, 5.4, 8.065], [1.275, 9.006, 8.065], [3.826, 1.793, 8.065], [3.826, 5.4, 8.065], [3.826, 9.006, 8.065], [6.376, 1.793, 8.065], [6.376, 5.4, 8.065], [6.376, 9.006, 8.065], [8.926, 1.793, 8.065], [8.926, 5.4, 8.065], [8.926, 9.006, 8.065], [0.0, 0.895, 8.053], [0.0, 4.502, 8.053], [0.0, 8.108, 8.053], [2.55, 0.895, 8.053], [2.55, 4.502, 8.053], [2.55, 8.108, 8.053], [5.101, 0.895, 8.053], [5.101, 4.502, 8.053], [5.101, 8.108, 8.053], [7.651, 0.895, 8.053], [7.651, 4.502, 8.053], [7.651, 8.108, 8.053], [0.0, 0.0, 9.327], [0.0, 3.607, 9.327], [0.0, 7.213, 9.327], [2.55, 0.0, 9.327], [2.55, 3.607, 9.327], [2.55, 7.213, 9.327], [5.101, 0.0, 9.327], [5.101, 3.607, 9.327], [5.101, 7.213, 9.327], [7.651, 0.0, 9.327], [7.651, 3.607, 9.327], [7.651, 7.213, 9.327], [1.275, 2.705, 9.327], [1.275, 6.312, 9.327], [1.275, 9.918, 9.327], [3.825, 2.705, 9.327], [3.825, 6.312, 9.327], [3.825, 9.918, 9.327], [6.376, 2.705, 9.327], [6.376, 6.312, 9.327], [6.376, 9.918, 9.327], [8.926, 2.705, 9.327], [8.926, 6.312, 9.327], [8.926, 9.918, 9.327], [1.274, 1.792, 10.603], [1.281, 5.406, 10.602], [1.272, 9.012, 10.609], [3.829, 1.791, 10.585], [3.821, 5.405, 10.595], [3.828, 9.012, 10.6], [6.382, 1.799, 10.599], [6.369, 5.412, 10.6], [6.373, 9.009, 10.618], [8.925, 1.796, 10.597], [8.925, 5.401, 10.586], [8.925, 9.003, 10.606], [-0.003, 0.9, 10.614], [0.005, 4.504, 10.608], [-0.002, 8.108, 10.599], [2.55, 0.898, 10.599], [2.55, 4.502, 10.598], [2.549, 8.118, 10.601], [5.106, 0.901, 10.607], [5.099, 4.507, 10.602], [5.098, 8.114, 10.602], [7.652, 0.893, 10.599], [7.65, 4.516, 10.592], [7.648, 8.109, 10.613], [-0.004, 10.791, 11.917], [0.009, 3.586, 11.906], [0.006, 7.188, 11.885], [2.555, 10.8, 11.882], [2.551, 3.591, 11.898], [2.543, 7.226, 11.907], [5.12, 10.798, 11.908], [5.112, 3.594, 11.897], [5.085, 7.211, 11.886], [7.65, 10.791, 11.898], [7.645, 3.626, 11.868], [7.633, 7.194, 11.922], [1.289, 2.709, 11.916], [1.276, 6.327, 11.89], [1.265, 9.933, 11.904], [3.827, 2.72, 11.885], [3.821, 6.331, 11.886], [3.837, 9.933, 11.882], [6.396, 2.738, 11.874], [6.36, 6.319, 11.887], [6.366, 9.918, 11.92], [8.922, 2.739, 11.88], [8.916, 6.309, 11.892], [8.93, 9.917, 11.914], [1.284, 1.681, 13.07], [1.29, 5.338, 13.063], [1.232, 8.96, 13.132], [3.855, 1.675, 12.951], [3.83, 5.303, 13.002], [3.784, 8.987, 13.102], [6.436, 1.78, 13.075], [6.307, 5.376, 13.107], [6.334, 8.926, 13.166], [8.911, 1.755, 13.041], [8.938, 5.274, 12.977], [8.911, 8.872, 13.051], [-0.008, 0.98, 13.095], [0.005, 4.553, 13.122], [-0.01, 8.096, 13.086], [2.599, 0.906, 13.128], [2.56, 4.569, 13.062], [2.531, 8.17, 13.104], [5.142, 1.016, 13.082], [5.084, 4.521, 13.112], [5.059, 8.11, 13.13], [7.674, 0.914, 13.077], [7.633, 4.551, 13.144], [7.629, 8.151, 13.119], [15.318, 4.149, 15.345], [10.397, 12.474, 15.113], [15.922, 9.527, 15.272], [10.329, 7.043, 15.093], [15.457, 6.748, 14.858], [9.995, 4.293, 15.27], [15.345, 12.209, 15.205], [10.837, 9.722, 15.232], [12.582, 5.312, 15.174], [7.642, 3.068, 14.808], [13.402, 10.423, 14.876], [8.297, 8.696, 15.223], [7.773, 5.937, 15.533], [12.9, 2.707, 15.521], [7.766, 11.209, 15.279], [12.916, 7.9, 15.364], [8.716, 4.42, 17.677], [13.806, 12.372, 17.671], [8.886, 9.898, 17.578], [13.929, 7.005, 17.634], [8.692, 7.189, 17.673], [13.698, 4.314, 17.653], [8.509, 12.581, 17.366], [13.833, 9.673, 17.478], [6.1, 5.682, 17.561], [11.083, 2.826, 17.552], [6.111, 11.096, 17.668], [11.308, 8.262, 17.655], [11.228, 5.618, 17.548], [6.101, 2.983, 17.589], [11.37, 11.005, 17.615], [6.198, 8.393, 17.674], [7.062, 7.05, 19.947], [12.163, 4.345, 19.947], [7.062, 12.46, 19.947], [12.163, 9.755, 19.947], [7.062, 4.345, 19.947], [12.163, 12.46, 19.947], [7.062, 9.755, 19.947], [12.163, 7.05, 19.947], [9.612, 5.698, 19.947], [14.713, 2.993, 19.947], [9.612, 11.108, 19.947], [14.713, 8.403, 19.947], [14.713, 5.698, 19.947], [9.612, 2.993, 19.947], [14.713, 11.108, 19.947], [9.612, 8.403, 19.947], [15.563, 4.345, 22.262], [10.462, 12.46, 22.262], [15.563, 9.755, 22.262], [10.462, 7.05, 22.262], [15.563, 7.05, 22.262], [10.462, 4.345, 22.262], [15.563, 12.46, 22.262], [10.462, 9.755, 22.262], [13.013, 5.698, 22.262], [7.912, 2.993, 22.262], [13.013, 11.108, 22.262], [7.912, 8.403, 22.262], [7.912, 5.698, 22.262], [13.013, 2.993, 22.262], [7.912, 11.108, 22.262], [13.013, 8.403, 22.262]]}, "run_times": ["search of a film's placings with PET-MAD (232 atoms): 194 s on 16 vCPUs (Intel Xeon).", "r²SCAN+rVV10 relaxation of a slab, 5 runs (64 to 232 atoms): 106 to 4,899 s each on 16 vCPUs (AMD EPYC, Intel Xeon).", "r²SCAN+rVV10 levels of a slab (232 atoms): 272 s on 16 vCPUs (Intel Xeon)."]}